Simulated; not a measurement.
{"formula": "Nb3Mo5", "space_group": "Imm2", "property": "orbital make-up of the electronic states", "method": {"name": "r²SCAN, with Löwdin's projections of the states", "program": "our DFT code", "known_error": "In our tests on 61 crystals, our DFT code and VASP agreed within 0.05 eV on a centre and 1 point on a share nine times in ten, but another choice of orbitals often changes a share by 10 to 60% of itself, and typically moves a centre by 0.1 eV, or by 0.3 for an early metal's d and 0.7 for a metal's p."}, "notes": ["Our DFT code projects the states on free atoms' orbitals, made orthogonal by Löwdin's method, and our own script averages over energy, so counts and shares are approximate.", "A shell's centre is the mean energy of the middle 80% of its filled states, over all its element's atoms, and its marks are the means around their 10% and 90% points. Its count includes its share of the bonds, so a formally empty shell has one too.", "Energies are from the Fermi level, and states are counted down to −17 eV. A shell may have gaps between its marks, so its centre is a mean and needn't be a level. Weight in a distant band can pull a mark far out, and the centre too.", "Densities of states are of both spins, and are converged to about 5%, except beside narrow peaks and in dips. Those at the Fermi level are averaged over about 0.1 eV, so beside a steep edge they take in its tail.", "The rest of the states lies in shells that aren't named, such as most elements' outer s, or in no orbital, as between the atoms. Most metals' empty p shells aren't projected on, so their neighbours' counts and shares take in part of that weight."], "structure": {"cell": {"a": 3.201, "b": 4.521, "c": 18.159}, "sites": [["Nb", "2a", 0, 0, 0], ["Nb", "2a", 0, 0, 0.2453], ["Nb", "2b", 0, 0.5, 0.3694], ["Mo", "2a", 0, 0, 0.4968], ["Mo", "2a", 0, 0, 0.7436], ["Mo", "2b", 0, 0.5, 0.1221], ["Mo", "2b", 0, 0.5, 0.6213], ["Mo", "2b", 0, 0.5, 0.8739]], "relaxed_in": "r²SCAN", "starting_structure": "a calculated one from the Alexandria database"}, "values": {"filled_shells": {"Nb 4d": {"electrons_per_atom": 4.2, "centre_eV": -2.24, "lower_mark_eV": -4.0, "upper_mark_eV": -0.7}, "Mo 4d": {"electrons_per_atom": 5.2, "centre_eV": -2.34, "lower_mark_eV": -4.0, "upper_mark_eV": -0.8}}, "states_at_the_fermi_level_per_eV_per_atom": 0.49, "mean_states_per_eV_per_atom_in_ranges_from_the_fermi_level": {"−1.5 to 0 eV": 1.12, "−0.3 to 0 eV": 0.57, "0 to 0.3 eV": 0.45, "0 to 1.5 eV": 0.62}, "shares_at_the_fermi_level_percent": {"Mo 4d": 51, "Nb 4d": 30, "the rest": 20}, "states_at_the_fermi_level_per_eV_per_atom_of_its_element": {"Nb 4d": 0.39, "Mo 4d": 0.4}}, "ground_state": {"method": "r²SCAN", "program": "our DFT code", "energy_above_hull_meV_per_atom": 14, "magnetic_order": "none"}, "notes_on_the_results": {"notes": ["Within 1.5 eV of the Fermi level the density of states, per eV and atom and averaged over about 0.1 eV, is highest (1.75) at −1.05 eV. It stays above half of that from −2.78 to −0.58 eV, which reaches beyond those 1.5 eV. Within 1.5 eV of the Fermi level it is lowest (0.44) at +0.35 eV."]}, "run_times": {"this_property": ["Our DFT code, r²SCAN single point with density of states (8 atoms, 11×11×11 k-mesh, 21×21×21 k-mesh for the density of states): 3.5 min on 16 vCPUs (Intel Xeon)."]}}